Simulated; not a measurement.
{"formula": "CsPO2N2H4", "space_group": "P4_32_12", "property": "large polarons", "method": {"name": "r²SCAN, by Fröhlich's model and Feynman's solution of it, from the band masses, the Born charges and the vibrations at Γ", "program": "dft", "known_error": "In our tests on six simple semiconductors and halides, the electrons' coupling lay within 20% of the value that follows from measurements in five (listed by Devreese, arXiv:cond-mat/0004497) and was half of it in CuCl (whose measured phonon we took from memory), and holes, edges of d or f bands and compounds of Pb, Bi or Po weren't tested."}, "notes": ["Masses are in electron masses, at the polar phonons' energy from each band edge, and α is the Fröhlich coupling. The model leaves out short-range forces, which can trap a carrier whatever its α.", "The remaining notes are on the crystal's structure and ground state.", "The gap in r²SCAN is typically 20 to 30% too narrow, by our tests."], "caution": "Some of these results are doubtful; see the notes after them.", "structure": {"cell": {"a": 5.603, "c": 15.452}, "sites": [["Cs", "4a", 0.1421, 0.1421, 0], ["P", "4a", 0.6015, 0.6015, 0], ["O", "8b", 0.1354, 0.1458, 0.7931], ["N", "8b", 0.1344, 0.691, 0.1717], ["H", "8b", 0.0173, 0.3726, 0.441], ["H", "8b", 0.2139, 0.2177, 0.6136]], "relaxed_in": "r²SCAN", "starting_structure": "a calculated one from the Materials Project"}, "values": {"electron_frohlich_coupling": 3.2, "electron_polaron_binding_meV": 108, "electron_polaron_mass_m_e": 0.88, "hole_frohlich_coupling": 8.08, "hole_polaron_binding_meV": null, "hole_polaron_mass_m_e": null, "mean_longitudinal_polar_phonon_meV": 32}, "ground_state": {"method": "r²SCAN", "program": "dft", "energy_above_hull_meV_per_atom": 0, "magnetic_order": "none"}, "notes_on_the_results": {"notes": ["ε∞ is 2.57 and ε₀ is 5.51, and 1/ε∞ − 1/ε₀, as a mean over directions, is 0.207. The longitudinal polar modes that screen most lie between 13 and 132 meV. One mean stands for them only roughly.", "Electrons, at Γ: the conductivity mass is 0.44, and α uses ⟨√m⟩² = 0.44. Summed over the polar modes, α is 3.20, and with a mean phonon of 32 meV the length √(ħ/2mω) is 16.3 Å. The polaron is bound by 108 meV, and its mass is 0.88.", "Holes, at Γ: the conductivity mass is 2.8, and α uses ⟨√m⟩² = 2.9. Summed over the polar modes, α is 8.08, and with a mean phonon of 32 meV the length √(ħ/2mω) is 6.4 Å. The polaron is bound by 317 meV, and its mass is 120. The polaron's binding and mass count as no value, since so strongly coupled a carrier may well trap itself and hop, which a large polaron's model doesn't describe."]}, "run_times": {"this_property": ["r²SCAN DFPT Γ-point phonons, permittivity and Born charges with their ground state (40 atoms, 16 k-points, further k-points of its own for the field's response): 2.2 min on 4 vCPUs (Intel Xeon 6975P-C).", "r²SCAN single point with band energies (40 atoms, 16 k-points, bands at 49 k-points): 34 s on 16 vCPUs (Intel Xeon).", "Together these used 18 vCPU-minutes."]}}